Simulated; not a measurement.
{"material": "amorphous Ge₃₀Te₃₈Se₃₂", "nominal_atomic_percent": {"Ge": 30.0, "Se": 32.0, "Te": 38.0}, "how_its_cells_were_made": "A learned potential (a NEP) cooled 6 melts of about 100 atoms (starting temperature 1200 K) at 0.7 K/ps, under 0.3 GPa, and another, PET-MAD, annealed them. VASP, in r²SCAN+rVV10 without spin, then relaxed each glass's atoms and volume at 0 K. The melts were cooled under a load, which was chosen to bring six trial glasses near their measured densities. So fast a quench leaves more disorder than a real glass has, and the composition may really crystallise or unmix.", "cell": "Number 1 of 6. One cell's values scatter about the glass's.", "atoms_in_the_cell": {"Ge": 30, "Se": 32, "Te": 38}, "structure": {"method": "A learned potential's quench, last relaxed in r²SCAN+rVV10 by our DFT code.", "cubic_cell_side_angstrom": 14.888, "positions_angstrom": {"Ge": [[14.78, 6.11, 8.83], [0.9, 10.12, 4.0], [11.93, 2.36, 0.5], [14.62, 3.37, 1.52], [4.81, 13.92, 3.64], [7.43, 9.68, 10.25], [1.57, 12.37, 4.85], [1.15, 7.41, 12.15], [2.59, 0.06, 10.91], [9.19, 2.08, 2.48], [0.18, 13.28, 1.37], [8.46, 12.88, 8.94], [3.87, 9.43, 10.83], [13.42, 10.66, 1.29], [6.5, 1.47, 4.51], [8.68, 0.53, 0.55], [8.49, 5.86, 6.35], [3.2, 3.86, 11.24], [2.75, 5.55, 2.06], [10.51, 4.73, 9.14], [13.18, 1.95, 6.77], [8.23, 6.59, 11.76], [3.16, 7.96, 4.84], [6.74, 8.23, 5.6], [4.98, 6.97, 13.35], [5.56, 13.05, 10.73], [1.6, 2.29, 8.31], [11.74, 12.73, 7.67], [12.61, 6.93, 11.84], [9.46, 2.57, 6.12]], "Se": [[10.22, 4.66, 5.27], [3.07, 5.62, 4.44], [1.13, 8.7, 5.9], [10.34, 3.86, 1.42], [11.61, 10.37, 7.63], [12.74, 12.93, 1.67], [9.4, 8.54, 10.73], [0.77, 11.11, 0.57], [8.75, 8.15, 6.87], [10.2, 1.05, 4.42], [6.73, 14.46, 9.23], [8.72, 13.06, 0.27], [3.35, 0.71, 8.72], [6.67, 5.96, 4.85], [6.98, 9.93, 3.94], [1.31, 14.18, 3.27], [4.53, 14.54, 12.23], [9.62, 13.62, 7.02], [2.78, 5.56, 12.89], [5.72, 8.05, 10.14], [7.19, 14.19, 3.84], [4.17, 1.24, 4.38], [7.16, 2.23, 6.65], [14.46, 5.48, 11.3], [2.44, 4.46, 9.03], [7.22, 3.2, 3.05], [4.62, 8.56, 6.64], [13.57, 3.64, 14.24], [13.57, 9.48, 3.36], [7.47, 10.85, 8.19], [0.81, 14.87, 14.65], [13.29, 1.54, 2.31]], "Te": [[12.04, 6.64, 8.23], [1.96, 8.14, 9.63], [13.85, 9.71, 8.73], [12.18, 13.79, 10.0], [4.12, 12.16, 5.39], [4.91, 6.67, 1.2], [9.88, 12.57, 11.11], [3.8, 11.63, 9.42], [13.14, 13.76, 5.76], [14.01, 5.5, 2.85], [1.16, 12.77, 11.2], [4.39, 13.28, 1.11], [1.12, 2.72, 5.8], [9.48, 10.28, 3.78], [11.58, 9.7, 14.6], [10.69, 0.77, 13.78], [8.35, 8.14, 14.03], [7.03, 11.42, 12.16], [10.66, 5.08, 11.77], [0.67, 6.75, 1.0], [6.67, 3.78, 13.51], [10.42, 7.76, 3.01], [0.63, 13.33, 7.06], [14.21, 1.52, 9.25], [5.74, 3.31, 10.99], [10.72, 2.15, 8.41], [2.99, 9.32, 2.63], [13.09, 9.53, 11.35], [8.21, 6.92, 1.63], [14.01, 4.63, 6.64], [2.29, 3.01, 1.55], [6.29, 1.31, 14.71], [14.14, 14.04, 12.76], [6.67, 11.8, 1.22], [7.94, 4.97, 8.73], [3.64, 9.37, 13.4], [12.37, 7.05, 14.5], [1.55, 2.08, 12.18]]}}, "density": {"method": "The volume that VASP's r²SCAN+rVV10 gave after the learned potential's quench.", "known_error": "It was about 4% under the measured density in 32 chalcogenide glasses and films.", "g_per_cm3": 4.81}, "thermal_conductivity": {"method": "Calculated by the harmonic theory of Allen and Feldman, in r²SCAN+rVV10 without spin, by our plane-wave PAW DFT code. That relaxed the cell's atoms again at its volume, to 0.003 eV/Å, and found its force constants by perturbation theory, at 300 eV and Γ. They were interpolated to 4×4×4 wavevectors, with the long-ranged forces of the Born charges. A mode's diffusivity sums its couplings to the others by the heat flux, and we gave that sum's delta function a Gaussian's standard deviation of 0.33 meV, which is four spacings of the lower half of the modes. The modes have Bose–Einstein statistics, and the structure is frozen at every temperature. Anharmonicity, the long free paths of sound waves, any electrons' heat and a film's interfaces are left out.", "known_error": "It usually reads low, and it failed its check on changes. For about 35 chalcogenide glasses and films at room temperature, it gave a median of about 0.75 of the measured value, and 0.6 to 1.15 for eight in ten. Most bulk selenides read about 0.7, as did Ge₂Sb₂Te₅, the best-measured film, while one laboratory's films and two Te-rich glasses mostly read high. It followed the changes among bulk Ge–Ga–Se glasses, but among like tellurides it did worse than assuming none. Other temperatures are unchecked, and many such glasses soften or crystallise below 600 K.", "at_300_k_w_per_m_k": 0.12, "along_x_y_and_z_at_300_k_w_per_m_k": [0.141, 0.119, 0.0997], "by_temperature_w_per_m_k": {"100 K": 0.11, "150 K": 0.116, "200 K": 0.118, "250 K": 0.119, "300 K": 0.12, "400 K": 0.12, "500 K": 0.121, "600 K": 0.121}}, "dielectric_response": {"method": "Perturbation theory in r²SCAN+rVV10 by our DFT code, on one shifted k-point, with the ions' part from the harmonic modes at Γ. One soft mode can dominate that part in a cell.", "known_error": "These weren't checked against measurements, and defect levels in a quenched cell's gap can inflate them. In 99 chalcogenide cells the electronic constant was a median 6% above that of a method in VASP, and the static one 9%. In this cell, the program warned that the k-points may be too few for this response.", "electronic_dielectric_constant": 9.22, "static_dielectric_constant": 14.0, "mean_born_charges_e": {"Ge": 2.26, "Se": -1.47, "Te": -0.54}}, "run_times": ["r²SCAN+rVV10 relaxation, perturbation theory with a field and Allen–Feldman sums in our DFT code (100 atoms): 3,089 s on 16 vCPUs (AMD EPYC)."]}